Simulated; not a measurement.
{"formula": "Mg2Pd2Ga", "space_group": "C2/c", "property": "Bader charges", "method": {"name": "r²SCAN, with Bader's analysis of the density", "program": "our DFT code", "known_error": "In our tests on over 100 crystals, our DFT code's and VASP's mean charges of an element differed by 0.01 e in the median, and by about 0.3 e at most, in perchlorates, where our DFT code's match a calculation with all the electrons."}, "notes": ["A Bader charge is not an oxidation state: in a salt it's usually smaller, and in an alloy it also counts how the atoms share the space.", "Our own script averages the atoms' charges, and gives any maximum of the density on a bond between two like atoms of a non-metal or metalloid to those atoms.", "Electrons between the atoms, as in an electride, count as an atom's unless the density has a maximum there."], "structure": {"cell": {"a": 9.692, "b": 5.177, "c": 7.149, "beta": 105.99}, "sites": [["Mg", "8f", 0.1586, 0.1384, 0.1519], ["Pd", "8f", 0.1256, 0.3617, 0.4969], ["Ga", "4e", 0, 0.6881, 0.25]], "relaxed_in": "r²SCAN", "starting_structure": "a guess, made by putting other elements into another crystal's structure, and relaxing or resizing it with learned potentials"}, "values": {"mean_charges_e": {"Mg": 1.57, "Pd": -1.5, "Ga": -0.14}, "mean_basin_volumes_Å3": {"Mg": 6.5, "Pd": 26.8, "Ga": 19.6}}, "ground_state": {"method": "r²SCAN", "program": "our DFT code", "energy_above_hull_meV_per_atom": 38, "magnetic_order": "none"}, "notes_on_the_results": {"notes": ["The remaining notes are on the crystal's structure and ground state.", "Another structure of this formula, one from Alexandria in space group Immm, lies 9 meV per atom below the crystal."]}, "run_times": {"this_property": ["Our DFT code, r²SCAN single point with Bader charges (10 atoms, 480 k-points): 15 s on 16 vCPUs (Intel Xeon)."]}}